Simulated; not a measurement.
{"fragment": "F", "formula": "F", "covered_by": "O*, 12 in the cell, or 10.7 a nm²", "face": "Mo(110)", "about": "Part of a network of reactions for the thermal atomic layer deposition of Mo on itself. The slab was cut from the crystal at rev-vdW-DF2's lattice (a = 3.149 Å), and is 6.7 Å thick, with its lowest 50% of atoms held. In rev-vdW-DF2's tests of this slab with Cl, CO and an adatom, a finer k-mesh than the energies' moved an energy of adsorption by up to 0.03 eV (1.5%), a wider cell (where the site was the same) by 0.02 eV (0.8%), and more held layers by 0.02 eV (0.9%), where the percentages are of those energies' mean size. ", "method": "Plane-wave PAW DFT in our DFT code. rev-vdW-DF2 made the structures and vibrations, from starts that learned potentials proposed, and r²SCAN+rVV10, optB88-vdW and RPBE are single points on those structures. optB88-vdW is close kin to rev-vdW-DF2, so their agreement shows little. RPBE has no dispersion, so it binds large fragments too weakly, to the slab and to each other. A star marks what is adsorbed. Energies are electronic, with no zero-point energy unless they say so. PET-MAD ran with D3 dispersion. The slab is Mo64, with its lowest 32 atoms held, in a cell of 1.12 nm² by 22.5 Å, with a dipole correction. Its k-mesh is 2×2 shifted for structures and 3×3 for energies, which are extrapolated from a Gaussian smearing of 0.2 eV. Each energy had a search for lower electronic states. rev-vdW-DF2's also tested for a magnet, and the other methods have spin only where it found one. In a bond or a structure the slab's atoms are marked (s) and the layer's (l), and z is from the slab's highest atom under the layer alone. Atoms count as bonded within 1.22 times the sum of their covalent radii plus 0.1 Å, and hollows of different stacking aren't told apart. Wavenumbers are with the slab held still, so by the reduced mass the stretch of a bond to one of its atoms is too low, by up to about half where that atom is much the lighter. The layer is held still too, so the stretch of a heavy atom's bond to one of its light atoms can be several times too low. The layer's copies are spectators, and whatever the equation names is added to them. Every structure has that same count, which stay whole on the slab but are arranged anew, and its energy is taken against the layer alone, as its own search arranged it, which needn't be the lowest way. What is added can squeeze the spectators into the rest of a small cell, which can cost more than on a wide face at this coverage. Only a metal atom that is added, bare or in a complex, may bond to spectators, and not if one of its ligands is their like. Any other bond to one counts as another species, and so as another step. Whether such a layer would form, or last at a process's temperature, isn't tested here.", "the_layer_alone_in_rev-vdW-DF2": {"copies_by_their_bonds": {"O to 3 Mo": 11, "O to 4 Mo": 1}}, "known_errors": ["Against 9 binding energies of H, O and small molecules on Ru, Rh and Ir, derived from measurements, the mean absolute error was 0.33 eV (29% of the mean size) in rev-vdW-DF2, 0.49 (43%) in r²SCAN+rVV10, 0.33 (29%) in optB88-vdW and 0.29 (25%) in RPBE. In rev-vdW-DF2, all of them were too strong. RPBE's error is mostly that of NH₃ and two alkanes, which it binds too weakly or not at all. In rev-vdW-DF2, 7 differences between them of over 0.2 eV (0.61 on average) were 25% off, and 100% had the right sign. So rev-vdW-DF2 missed our pass mark (0.2 eV and 25%, with differences under 50% off and 85% right in sign). Trends between faces are barely tested. No measured case had a halogen, a precursor or a large ligand, or was on Mo or a compound.", "That check is of clean faces. Among spectators only two values were checked, water's binding among O on Ru and CO's barrier to burning among O on Rh (with 0.44 of a layer, against the measured 0.5), and the mean absolute error was 0.18 eV (20% of the mean size) in rev-vdW-DF2, 0.33 (37%) in r²SCAN+rVV10, 0.18 (21%) in optB88-vdW and 0.27 (30%) in RPBE. These are too few for a pass.", "A lower arrangement may exist. A fragment that is no step's reactant has seldom had such a start.", "Of 161 random states and tops on covered faces, a search twice as long from another seed found one lower by over 0.1 eV for 29 (18%), by 1.12 eV at most, and only a higher one for 25. It found one for 1 of the 2 that had none.", "In 14 random cases with no spin in the narrower cells, VASP's r²SCAN+rVV10 gave the saddles' heights over their two ends within 0.008 eV of this program's on average (1.0% of their mean size), and 0.04 eV at worst."], "search": "The learned potential PET-MAD relaxed 56 starts, and then 32 changes to the lowest. Another learned potential relaxed the lowest again. DFT relaxed 5 of the proposed structures.", "reaction": "F(g) → F*", "its_energy_eV": {"covered": {"rev-vdW-DF2": -5.01, "r²SCAN+rVV10": -5.02, "optB88-vdW": -4.98, "RPBE": -4.4, "range": "0.62 eV, 13% of their mean size (0.04 eV without RPBE)", "signs": "agree"}, "clean": {"rev-vdW-DF2": -5.18, "r²SCAN+rVV10": -5.14, "optB88-vdW": -5.18, "RPBE": -4.61}}, "rise_from_the_clean_face_eV": {"rev-vdW-DF2": 0.17, "r²SCAN+rVV10": 0.12, "optB88-vdW": 0.2, "RPBE": 0.21, "range": "0.09 eV, 51% of their mean size (0.08 eV without RPBE)", "signs": "agree"}, "in_rev-vdW-DF2": {"bonded": "F to 3 Mo", "bonded_on_the_clean_face": "F to 3 Mo", "bonds_to_the_slab_Å": {"F1–Mo(s)": [2.12, 2.25, 2.29]}, "bader_charge_e": -0.66, "work_function_eV": {"the_layer_alone": 5.94, "with_it": 6.02}, "wavenumbers_cm-1": "193 280 403", "to_the_nearest_spectators_Å": ["F1–O(l) 2.72", "F1–O(l) 2.77", "F1–O(l) 2.82"], "structure_Å": "F1 0.00 0.00 1.36; Mo(s) 1.50 0.90 -0.12; Mo(s) -0.25 -1.68 -0.11; Mo(s) -1.29 0.92 -0.04; O(l) -2.70 -0.02 1.07; O(l) -0.88 2.60 1.07; O(l) 1.06 -2.60 1.12"}, "run_times": ["a search for a fragment's layers with the learned potential PET-MAD (89 atoms): 1,288 s on 16 vCPUs (AMD EPYC).", "anneals by molecular dynamics, and relaxations with a learned potential, and not DFT (76 atoms): 125 s on one shared H100.", "relaxations with a learned potential, and not DFT, 2 runs (76 to 77 atoms): 2 s each on one shared H100.", "rev-vdW-DF2 relaxation of a slab in our DFT code, 10 runs (76 to 77 atoms): 40 to 150 s each on 16 vCPUs (AMD EPYC, Intel Xeon).", "rev-vdW-DF2 single point on a slab in our DFT code, with a search for lower electronic states, 3 runs (76 to 77 atoms): 17 to 360 s each on 16 vCPUs (AMD EPYC).", "a search for a fragment's poses with the learned potential PET-MAD (65 atoms): 41 s on 16 vCPUs (AMD EPYC).", "a search for a fragment's poses among spectators with the learned potential PET-MAD (77 atoms): 281 s on 16 vCPUs (Intel Xeon).", "r²SCAN+rVV10 single point on a slab in our DFT code, with a search for lower electronic states, 2 runs (76 to 77 atoms): 117 to 474 s each on 16 vCPUs (AMD EPYC, Intel Xeon).", "optB88-vdW single point on a slab in our DFT code, with a search for lower electronic states, 2 runs (76 to 77 atoms): 35 to 39 s each on 16 vCPUs (AMD EPYC).", "RPBE single point on a slab in our DFT code, with a search for lower electronic states, 2 runs (76 to 77 atoms): 31 to 104 s each on 16 vCPUs (AMD EPYC, Intel Xeon).", "rev-vdW-DF2 force constants of an adsorbate by finite differences in our DFT code (77 atoms): 119 s on 16 vCPUs (AMD EPYC)."]}